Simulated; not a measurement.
{"formula": "SiP", "space_group": "Cmc2_1", "property": "relaxed structure and ground state", "method": {"name": "revPBE+D3", "program": "dft", "in_general": "The crystal is relaxed with density functional theory in a plane-wave PAW code, using revPBE+D3, with spin. That is revPBE, a GGA functional, with the D3(BJ) correction for dispersion forces. DFT starts from a learned potential's guess (PET-MAD or PET-OMat) where that lies near the starting structure, and from the starting structure too where the guess goes far. A few collinear magnetic orders are tried wherever a moment survives, and the relaxation keeps the starting symmetry unless such an order lowers it. All this is at 0 K, for perfectly ordered crystals, without zero-point energy, spin–orbit coupling or a Hubbard U."}, "structure": {"cell": {"a": 3.478, "b": 20.292, "c": 12.695}, "sites": [["Si", "4a", 0, 0.0598, 0], ["Si", "4a", 0, 0.1711, 0.0442], ["Si", "4a", 0, 0.2016, 0.6214], ["Si", "4a", 0, 0.2037, 0.4389], ["Si", "4a", 0, 0.4322, 0.9225], ["Si", "4a", 0, 0.4346, 0.1053], ["P", "4a", 0, 0.0003, 0.6526], ["P", "4a", 0, 0.1135, 0.3361], ["P", "4a", 0, 0.2313, 0.8925], ["P", "4a", 0, 0.3108, 0.6547], ["P", "4a", 0, 0.3441, 0.2077], ["P", "4a", 0, 0.4586, 0.3894]], "relaxed_in": "revPBE+D3", "starting_structure": "a measured one from the Crystallography Open Database", "before_relaxation": {"space_group": "Cmc2_1", "cell": {"a": 3.526, "b": 20.563, "c": 13.666}, "sites": [["Si", "4a", 0, 0.06, 0], ["Si", "4a", 0, 0.1707, 0.0422], ["Si", "4a", 0, 0.2019, 0.6147], ["Si", "4a", 0, 0.2048, 0.443], ["Si", "4a", 0, 0.4326, 0.9279], ["Si", "4a", 0, 0.4358, 0.0994], ["P", "4a", 0, 0.0003, 0.6423], ["P", "4a", 0, 0.1138, 0.3497], ["P", "4a", 0, 0.231, 0.9001], ["P", "4a", 0, 0.3104, 0.6447], ["P", "4a", 0, 0.3445, 0.1928], ["P", "4a", 0, 0.4588, 0.3975]]}}, "values": {"volume_Å3_per_atom": 18.66, "density_g_per_cm3": 2.63, "formation_energy_eV_per_atom": -0.132, "band_gap_eV": 0.8, "least_direct_gap_eV": 0.97, "magnetic_order": "none"}, "measured": ["Measured at an unlisted temperature: a = 3.526 Å, b = 20.563 Å and c = 13.666 Å (Li et al., CrystEngComm, 2017; COD 7229436). The relaxed volume is 9.6% smaller. In the measured cell, the relaxed fractional coordinates put every atom within 0.20 Å of its measured place."], "notes_on_the_results": {"notes": ["Relaxed SiP: space group Cmc2_1, 24 atoms in the primitive cell, 18.66 Å³ per atom, 2.63 g/cm³", "Neighbours: Si1, Si2, Si3, Si4, Si5 and Si6 have 3 P at 2.25 to 2.29 Å and 1 Si at 2.32 to 2.33 Å [SiP₃, with angles of 100 to 116°]. P1, P2, P3, P4, P5 and P6 have 3 Si at 2.25 to 2.29 Å.", "The strongest bonds, judged by their lengths, form layers, and the shortest contact between those is P–P at 3.27 Å.", "Formation energy: −0.132 eV per atom, from Si (space group Fd-3m) and black P (space group Cmce; measured enthalpies usually start from red P or else from white P, which lies higher).", "Magnetism: no moments survive from a start with parallel spins.", "Band gap (revPBE+D3): 0.80 eV, indirect, from a point near k = (0.06, 0, 0) to a point near k = (0.36, 0.91, 0). The least direct gap is 0.97 eV, at a point near k = (0, 0.18, 0). Here k is in the reciprocal axes of the conventional cell."]}, "run_times": {"this_calculation": ["revPBE+D3 single point (24 atoms, 20 k-points, spin-polarised): 16 s on 4 vCPUs (AMD EPYC).", "revPBE+D3 relaxation (24 atoms, 20 k-points, 11 steps): 2.2 min on 4 vCPUs (Intel Xeon).", "revPBE+D3 relaxation, 2 runs (24 atoms): 25 s (135 k-points, 2 steps) and 50 s (81 k-points, 5 steps) on 16 vCPUs (Intel Xeon).", "revPBE+D3 single point with band energies, 3 runs (24 atoms, 81 k-points): from 10 s (bands at 29 k-points) to 20 s (bands at 87 k-points) on 16 vCPUs, summing to 48 s.", "revPBE+D3 single point with band energies (24 atoms, 81 k-points, bands at 7 k-points): 15 s on 4 vCPUs (AMD EPYC).", "s-dftd3, D3 dispersion energies at several volumes (24 atoms): 1 s on 4 vCPUs (Intel Xeon).", "Together these used 44 vCPU-minutes."]}}